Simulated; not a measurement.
{"formula": "Sc5Sb2As", "space_group": "Pnma", "property": "Mössbauer parameters", "of": {"nucleus": "121Sb"}, "method": {"name": "r²SCAN", "program": "dft", "known_error": "In our tests its isomer shifts missed 16 measured ones by 0.5 mm/s on average, and its quadrupole couplings missed 83 measured ones of various elements, three of them Sb's, by 10% in the median."}, "notes": ["The parameters are for atoms at rest. Velocities are for the γ ray of 37.13 keV. The coupling is eQVzz, for the ground level's tabulated quadrupole moment Q of −543 mb (Stone, IAEA, INDC(NDS)-0833, 2021).", "The hyperfine field rests on the calculated magnetic order, leaves out its orbital and dipolar parts, and isn't given as a value. At Sb in Pd₂MnSb it was 15% too large (Phys. Rev. C 13, OSTI 7362589).", "The isomer shift is against InSb, from the density at the nucleus by a straight line that is fitted to the measured shifts of 16 sites. In our tests that line put InSb itself at +0.47 mm/s, and not at zero. How well it ranks similar crystals hasn't been tested.", "Spin–orbit coupling is left out, which can move the gradients at and beside Sb. In our tests it moved some heavy elements' by next to nothing, and Bi's in Bi₂Se₃ by over half.", "The gradients are those of the magnetic state, whose order, uneven filling of the orbitals or slight distortion can give a site a gradient or an asymmetry that the structure's symmetry forbids."], "caution": "The crystal's structure or ground state is in some doubt; see the notes after the results.", "values": {"sites": {"Sb": {"isomer_shift_mm_per_s": 1.86, "quadrupole_coupling_mm_per_s": 2.26, "Vzz_1e21_V_per_m2": -5.17, "asymmetry": 0.77, "Vzz_axis": "at 36° to its shortest bond (to Sc)", "contact_hyperfine_field_T": null}}}, "structure": {"cell": {"a": 11.14, "b": 8.492, "c": 7.456}, "sites": [["Sc", "4c", 0.0028, 0.25, 0.0344], ["Sc", "4c", 0.2136, 0.25, 0.3412], ["Sc", "4c", 0.2908, 0.25, 0.8602], ["Sc", "8d", 0.064, 0.0554, 0.6869], ["Sb", "8d", 0.1732, 0.5107, 0.0707], ["As", "4c", 0.4789, 0.25, 0.0843]], "relaxed_in": "r²SCAN", "starting_structure": "a guess, made by putting other elements into another crystal's structure, and relaxing or resizing it with learned potentials"}, "ground_state": {"method": "r²SCAN", "program": "dft", "energy_above_hull_meV_per_atom": 0, "magnetic_order": "ferromagnetic", "kind_of_order_is_decided_in_this_method": false}, "notes_on_the_results": {"notes": ["At Sb the calculation gives a contact hyperfine field of −2.2 T, counted as positive along the crystal's net spin moment.", "By Löwdin's projections, Sb's valence shell holds 1.55 s and 4.07 p electrons, of which the p orbital along the axis of Vzz holds 1.36 electrons, and the two across it 1.35 each on average. These counts move charge from anions to cations, so they compare only between sites with like neighbours, and to about 0.03 electron. In our tests an imbalance of under 0.2 electron followed the gradient poorly. In a few test crystals an s electron was worth about −19 mm/s of shift, and a p electron +1.", "The remaining notes are on the crystal's structure and ground state.", "The magnetic order is undecided, since the lowest states are too close to rank with confidence. DFT often gives a metal weak moments that the real one lacks, so this one's may not be real."]}, "run_times": {"this_property": ["r²SCAN single point with electric field gradients, 2 runs (32 atoms, spin-polarised): 3.8 min (144 k-points) and 4.1 min (72 k-points) on 16 vCPUs (Intel Xeon).", "r²SCAN single point (32 atoms, 144 k-points, spin-polarised): 6.8 min on 16 vCPUs (Intel Xeon).", "Together these used 3.9 vCPU-hours."]}}